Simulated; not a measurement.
{"formula": "Sr2NiTeO6", "space_group": "P2_1/c", "property": "effective masses", "method": {"name": "r²SCAN+U without spin–orbit coupling or phonons, as the bare bands' conductivity masses, averaged over each edge's carriers at 300 K", "program": "The DFT code and BoltzTraP2 26.3.1", "known_error": "We have no test on magnets, whose masses depend strongly on the functional and the U."}, "notes": ["A carrier's mass is the harmonic mean over directions.", "The distance to the next band is the least at one k-point, among the states within 0.1 eV of the edge.", "The masses are averaged over magnetic domains.", "The moments are held in their order, which a real crystal may have lost at 300 K. Another order, even of nearly the same energy, can halve or double a heavy mass.", "These masses can depend strongly on the U, and with the same U two codes differed by a quarter in one of our tests. Real carriers in such a crystal may hop as small polarons, which are left out.", "The remaining notes are on the crystal's structure and ground state.", "In our tests on oxides of divalent Mn or Ni, the gap in r²SCAN with a U was mostly too narrow, by up to 1.8 eV.", "r²SCAN+U can choose the wrong magnetic order, or give one to a crystal that really has none."], "values": {"electron_mass_mₑ": 0.43, "electron_masses_by_direction_mₑ": {"along b": 0.39, "at 23° from [101]": 0.44, "at 12° from [10−1]": 0.45}, "electron_density_of_states_mass_mₑ": 0.42, "effective_density_of_conduction_states_at_300_K_per_cm3": 6.8e+18, "distance_to_the_next_conduction_band_of_its_spin_eV": 0.23, "hole_mass_mₑ": 1.8, "hole_masses_by_direction_mₑ": {"normal to the ab plane": 1.3, "along b": 2.1, "along a": 2.4}, "hole_density_of_states_mass_mₑ": 2.5, "effective_density_of_valence_states_at_300_K_per_cm3": 9.7e+19, "distance_to_the_next_valence_band_of_its_spin_eV": 0.0}, "structure": {"cell": {"a": 5.629, "b": 5.588, "c": 9.7, "beta": 125.41}, "sites": [["Sr", "4e", 0.2523, 0.0148, 0.7496], ["Ni", "2a", 0, 0, 0], ["Te", "2d", 0.5, 0, 0.5], ["O", "4e", 0.2061, 0.0045, 0.2597], ["O", "4e", 0.2688, 0.721, 0.0281], ["O", "4e", 0.3092, 0.2381, 0.0279]], "relaxed_in": "r²SCAN+U (U = 2.4 eV on Ni)", "starting_structure": "a calculated one from the Alexandria database"}, "ground_state": {"method": "r²SCAN+U", "program": "dft", "energy_above_hull_meV_per_atom": 0, "magnetic_order": "antiferromagnetic"}, "notes_on_the_results": {"notes": ["The magnetic cell is twice as large as the crystal's primitive cell. That folds the bands, so the next band can be the same one, brought from another wavevector."]}, "run_times": {"this_property": ["r²SCAN+U single point with band energies, 8 runs (40 atoms, 96 k-points, spin-polarised): from 80 s (bands at 56 k-points) to 4.5 min (bands at 286 k-points) on 16 vCPUs (AMD EPYC), summing to 22 min.", "BoltzTraP2, band interpolation and Boltzmann transport (40 atoms, 30 bands, 684 irreducible k-points): 65 s on 4 vCPUs (AMD EPYC).", "Together these used 6.1 vCPU-hours."]}}